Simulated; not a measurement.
{"formula": "SrEuTiO4", "space_group": "I4mm", "property": "Mössbauer parameters", "of": {"nucleus": "151Eu"}, "method": {"name": "r²SCAN", "program": "dft", "known_error": "In our tests its isomer shifts missed 26 measured ones by 1.3 mm/s on average, of a range of 14."}, "notes": ["The parameters are for atoms at rest. Velocities are for the γ ray of 21.54 keV. The coupling is eQVzz, for the ground level's tabulated quadrupole moment Q of +903 mb (Stone, IAEA, INDC(NDS)-0833, 2021).", "The isomer shift is against EuF₃, from the density at the nucleus by a straight line that is fitted to the measured shifts of 26 sites. It spreads the shifts of Eu(II) about half as widely again as they are measured. For Eu(III) it has held only in oxides and a fluoride. Beside Cl and Br, r²SCAN left that ion partly divalent, and its shift 4 mm/s too low. We haven't compared this nucleus's calculated couplings with measured ones.", "Spin–orbit coupling is left out, which can move the gradients at and beside Eu. In our tests it moved some heavy elements' by next to nothing, and Bi's in Bi₂Se₃ by over half.", "The gradients are those of the magnetic state, whose order, uneven filling of the orbitals or slight distortion can give a site a gradient or an asymmetry that the structure's symmetry forbids.", "The remaining notes are on the crystal's structure and ground state.", "r²SCAN can make the volume of a compound of divalent Eu 5% too small.", "r²SCAN puts europium's filled 4f states too high, so the real gap may be much wider than r²SCAN's.", "r²SCAN can choose the wrong magnetic order, or give one to a crystal that really has none."], "values": {"sites": {"Eu": {"isomer_shift_mm_per_s": -10.5, "quadrupole_coupling_mm_per_s": -13.86, "Vzz_1e21_V_per_m2": -11.0, "asymmetry": 0.0, "Vzz_axis": "along c (towards a neighbouring O)"}}}, "structure": {"cell": {"a": 3.887, "c": 12.443}, "sites": [["Sr", "2a", 0, 0, 0], ["Eu", "2a", 0, 0, 0.2885], ["Ti", "2a", 0, 0, 0.6454], ["O", "2a", 0, 0, 0.4841], ["O", "2a", 0, 0, 0.8057], ["O", "4b", 0, 0.5, 0.1475]], "relaxed_in": "r²SCAN", "starting_structure": "a calculated one, made by putting other elements into a structure from the Materials Project or the Crystallography Open Database and relaxing it with the learned potential PET-OMat"}, "ground_state": {"method": "r²SCAN", "program": "dft", "energy_above_hull_meV_per_atom": 0, "magnetic_order": "antiferromagnetic"}, "notes_on_the_results": {"notes": ["No hyperfine field is given, since in our tests at Eu and Gd its contact part was 3 to 8 times the whole measured field."]}, "run_times": {"this_property": ["r²SCAN single point with electric field gradients (14 atoms, 512 k-points, spin-polarised): 56 s on 16 vCPUs (AMD EPYC)."]}}